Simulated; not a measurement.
{"formula": "LaRh2Al3", "space_group": "P6/mmm", "property": "orbital make-up of the electronic states", "method": {"name": "r²SCAN, with Löwdin's projections of the states", "program": "our DFT code", "known_error": "In our tests on 61 crystals, our DFT code and VASP agreed within 0.05 eV on a centre and 1 point on a share nine times in ten, but another choice of orbitals often changes a share by 10 to 60% of itself, and typically moves a centre by 0.1 eV, or by 0.3 for an early metal's d and 0.7 for a metal's p."}, "notes": ["Our DFT code projects the states on free atoms' orbitals, made orthogonal by Löwdin's method, and our own script averages over energy, so counts and shares are approximate.", "A shell's centre is the mean energy of the middle 80% of its filled states, over all its element's atoms, and its marks are the means around their 10% and 90% points. Its count includes its share of the bonds, so a formally empty shell has one too.", "Energies are from the Fermi level, and states are counted down to −12 eV, or −17 for La 5d and Al 3p. A shell may have gaps between its marks, so its centre is a mean and needn't be a level. Weight in a distant band can pull a mark far out, and the centre too.", "Densities of states are of both spins, and are converged to about 5%, except beside narrow peaks and in dips. Those at the Fermi level are averaged over about 0.1 eV, so beside a steep edge they take in its tail.", "The rest of the states lies in shells that aren't named, such as most elements' outer s, or in no orbital, as between the atoms. Most metals' empty p shells aren't projected on, so their neighbours' counts and shares take in part of that weight.", "The d shell of La is wide enough to take in part of the neighbours' states, so its weight in the filled states and at the Fermi level can be too high.", "The f shell of La is empty in the free atom, so its count is mixed in from other states, and its weight in the filled states and at the Fermi level depends much on the projection."], "caution": "The crystal's structure or ground state is in some doubt; see the notes after the results.", "values": {"filled_shells": {"La 5d": {"electrons_per_atom": 2.2, "centre_eV": -2.24, "lower_mark_eV": -5.8, "upper_mark_eV": -0.3}, "La 4f": {"electrons_per_atom": 0.2, "centre_eV": -2.05, "lower_mark_eV": -4.3, "upper_mark_eV": -0.3}, "Rh 4d": {"electrons_per_atom": 8.4, "centre_eV": -2.64, "lower_mark_eV": -4.3, "upper_mark_eV": -1.0}, "Al 3p": {"electrons_per_atom": 2.1, "centre_eV": -3.43, "lower_mark_eV": -7.5, "upper_mark_eV": -0.5}}, "states_at_the_fermi_level_per_eV_per_atom": 0.55, "mean_states_per_eV_per_atom_in_ranges_from_the_fermi_level": {"−1.5 to 0 eV": 0.64, "−0.3 to 0 eV": 0.6, "0 to 0.3 eV": 0.61, "0 to 1.5 eV": 0.46}, "shares_at_the_fermi_level_percent": {"Al 3p": 38, "Rh 4d": 29, "La 5d": 23, "La 4f": 2, "the rest": 7}, "states_at_the_fermi_level_per_eV_per_atom_of_its_element": {"La 5d": 0.76, "La 4f": 0.07, "Rh 4d": 0.48, "Al 3p": 0.42}}, "structure": {"cell": {"a": 5.541, "c": 4.073}, "sites": [["La", "1a", 0, 0, 0], ["Rh", "2c", "1/3", "2/3", 0], ["Al", "3g", 0.5, 0, 0.5]], "relaxed_in": "r²SCAN", "starting_structure": "a calculated one from the Alexandria database"}, "ground_state": {"method": "r²SCAN", "program": "our DFT code", "energy_above_hull_meV_per_atom": 82, "magnetic_order": "ferromagnetic", "kind_of_order_is_decided_in_this_method": false}, "notes_on_the_results": {"notes": ["Within 1.5 eV of the Fermi level the density of states, per eV and atom and averaged over about 0.1 eV, is highest (0.89) at −1.15 eV. Within 1.5 eV of the Fermi level it is lowest (0.29) at +1.30 eV.", "The remaining notes are on the crystal's structure and ground state.", "Another structure of this formula, one from Alexandria in space group Cmcm, lies 53 meV per atom below the crystal.", "The magnetic order is undecided, since a rougher run with opposed spins, which are slight within the atomic spheres, ended near or below parallel spins and wasn't followed up. DFT often gives a metal weak moments that the real one lacks, so this one's may not be real."]}, "run_times": {"this_property": ["Our DFT code, r²SCAN single point with density of states (6 atoms, 576 k-points, 3,136-point k-mesh for the density of states, spin-polarised): 21 s on 16 vCPUs (Intel Xeon)."]}}